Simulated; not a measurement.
{"formula": "Na4SnS4", "space_group": "P-42_1c", "property": "relaxed structure and formation energy", "method": {"name": "r²SCAN", "program": "dft", "known_error": "On compounds other than oxides and halides in our tests, it missed measured formation enthalpies by 0.06 eV per atom and volumes by 1.6% on average. Its competing phases and elements may have used any of our builds. Put on one zero, their energies agreed within 0.13 meV per atom in nine of ten, but about one magnetic run in fifty ended in another state."}, "notes": ["A learned potential took the relaxation's first steps, and DFT finished it. No distortion of lower symmetry was looked for, except any that an order of spins or orbitals brings, so the crystal may be unstable against one.", "The values with spin–orbit coupling rest on a further run, with no atom moved. All the others leave it out.", "The hull is built from a list of measured and predicted phases of these elements, in the same method. Most of those were relaxed by a learned potential and then loosely by DFT, which in a few left the potential's cell as it was.", "The formation energy is relative to bcc Na, grey Sn and orthorhombic S₈.", "Our list of phases has no other structure of this formula, so none was compared.", "The gap in r²SCAN is typically 20 to 30% too narrow, by our tests."], "structure": {"cell": {"a": 7.827, "c": 6.965}, "sites": [["Na", "8e", 0.0925, 0.303, 0.4702], ["Sn", "2a", 0, 0, 0], ["S", "8e", 0.0943, 0.7605, 0.8107]], "relaxed_in": "r²SCAN", "before_relaxation": {"source": "a calculated one from the Materials Project", "space_group": "P-42_1c", "cell": {"a": 7.82, "c": 6.956}, "sites": [["Na", "8e", 0.0939, 0.3022, 0.4693], ["Sn", "2a", 0, 0, 0], ["S", "8e", 0.0929, 0.76, 0.8103]]}}, "values": {"formation_energy_eV_per_atom": -1.15, "energy_above_hull_meV_per_atom": 0, "cohesive_energy_eV_per_atom": 3.3, "band_gap_eV": 2.64, "gap_is_direct": true, "least_direct_gap_eV": 2.64, "density_g_per_cm3": 2.64, "volume_Å3_per_atom": 23.71, "magnetic_order": "none", "formation_energy_with_spin_orbit_eV_per_atom": -1.149, "band_gap_with_spin_orbit_eV": 2.64, "least_direct_gap_with_spin_orbit_eV": 2.64, "dimensions_of_bonding": 3, "is_polar": false, "nearest_neighbours_Å": {"Sn–S": 2.41, "Na–S": 2.8}, "neighbours": {"Na": "5 S at 2.80 to 3.08 Å", "Sn": "4 S at 2.41 Å [SnS₄ tetrahedron, angles 107 to 114°]", "S": "1 Sn at 2.41 Å and 5 Na at 2.80 to 3.08 Å"}, "shortest_distances_of_other_pairs_Å": {"Na–Na": 3.41, "Na–Sn": 3.55}, "lowest_mixture_of_other_formulas": [{"formula": "Na6Sn2S7", "space_group": "C2/c", "share_of_atoms": 0.833, "formation_energy_eV_per_atom": -1.087, "structure_is_from": "the Materials Project"}, {"formula": "Na2S", "space_group": "Fm-3m", "share_of_atoms": 0.167, "formation_energy_eV_per_atom": -1.274, "structure_is_from": "the Materials Project"}], "energy_above_that_mixture_meV_per_atom": -32}, "measured": ["Measured on Na4SnS4 (tetragonal, second modification): band gap 3.25 eV.", "Measured: density 2.64 g/cm³ (tetragonal, experimental density).", "Measured: density 2.64 g/cm³ (tetragonal)."], "notes_on_the_results": {"notes": ["Through its 5 S, Na shares edges with 5 Na and 1 Sn, and corners with 10 Na (Na–S–Na 106 to 158°) and 3 Sn. Through its 4 S, Sn shares edges with 4 Na, and corners with 12 Na.", "The relaxed crystal is itself among the listed phases, one from the Materials Project, and the Materials Project or the COD lists a sample in its space group.", "No moments survive from a start with parallel spins.", "The band gap is direct, at Γ."]}, "run_times": {"relaxation_and_ground_state": ["r²SCAN single point (18 atoms, 24 k-points, spin-polarised): 3 s on one H100 GPU.", "r²SCAN single point, 2 runs (18 atoms): 16 s (3×3×3 k-mesh) and 24 s (96 k-points) on 4 vCPUs (Intel Xeon).", "r²SCAN relaxation (18 atoms, 24 k-points, 5 steps): 3 s on one H100 GPU.", "r²SCAN single point with band energies, 2 runs (18 atoms, 24 k-points): 11 s (bands at 3 k-points) and 67 s (bands at 24 k-points) on 4 vCPUs (AMD EPYC).", "r²SCAN+SOC single point with band energies (18 atoms, 3×3×3 k-mesh, bands at 9 k-points): 23 s on 4 vCPUs (AMD EPYC 9R45).", "Together these used 9.4 vCPU-minutes and 6 s of an H100."]}}